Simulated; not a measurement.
{"formula": "SrMg4Ga", "space_group": "Cmcm", "property": "surface energy and work function", "of": {"face": "(0 1 0)", "terminations": ["2 Mg, with Mg at 1.43 Å beneath it as cut", "Mg, with Sr at 0.77 Å beneath it as cut"]}, "method": {"name": "r²SCAN on a slab", "program": "dft", "known_error": "In our r²SCAN tests, work functions were 0.2 eV too low on average and up to 0.7 (37 faces of 16 crystals), and five elements' mean surface energies within 21% of measurement; compounds' are untested."}, "notes": ["The surface stress is rough: in our test on one face of a metal, it went from 0.8 to 1.9 N/m with the mesh and the thickness.", "The cut breaks 17.2 Mg–Mg (3.29 to 3.34 Å) and 17.2 Sr–Mg (3.63 to 3.69 Å) bonds per nm², for the two new faces together.", "The slab's two sides differ, so its energy and stress are their means, and any pair of numbers is in the order of the terminations.", "The slab is bare and stoichiometric. A learned potential (PET-OMat) chose its cut and starting positions, from which r²SCAN relaxed it, with its middle held. A reconstruction may have been missed, and no other thickness was tried."], "structure": {"cell": {"a": 4.461, "b": 17.728, "c": 7.806}, "sites": [["Sr", "4c", 0, 0.376, 0.25], ["Mg", "4a", 0, 0, 0], ["Mg", "4c", 0, 0.5806, 0.25], ["Mg", "8f", 0, 0.1863, 0.0619], ["Ga", "4c", 0, 0.7376, 0.25]], "relaxed_in": "r²SCAN", "starting_structure": "a calculated one from the Alexandria database", "slab": {"atoms": 24, "thickness_A": 17.7, "surface_cell": {"a": 4.46, "b": 7.81, "gamma": 90.0}}}, "values": {"mean_surface_energy_J_per_m2": 0.73, "work_function_eV": [3.46, 3.1], "mean_tensile_surface_stress_averaged_over_directions_N_per_m": -0.1, "outer_atoms_move_out_from_slab_middle_A": [{"Mg": -0.19}, {"Mg": -0.2}]}, "ground_state": {"method": "r²SCAN", "program": "dft", "energy_above_hull_meV_per_atom": 33, "magnetic_order": "none"}, "notes_on_the_results": {"notes": ["Another cut of this face gives 0.71 J/m²."]}, "run_times": {"this_property": ["The learned potential PET-OMat, first guess at the structure, which DFT may not use (12 atoms): 7 s on 4 vCPUs (Intel Xeon).", "The learned potential PET-OMat, screening and relaxations of candidate slabs, 3 runs (at most 112 atoms): from 44 s (1 face) to 7.6 min (14 faces) on 16 vCPUs, summing to 9.6 min.", "r²SCAN relaxation in a fixed cell, 4 runs (cell with vacuum): from 20 s (24 atoms, 45 k-points, 4 steps) to 50 s (48 atoms, 16 k-points, 5 steps) on 16 vCPUs (AMD EPYC), summing to 2.4 min.", "r²SCAN single point, 8 runs: from 14 s (12 atoms, 728 k-points) to 45 s (48 atoms, 30 k-points, cell with vacuum) on 16 vCPUs (AMD EPYC), summing to 3.5 min.", "Together these used 4.1 vCPU-hours.", "These runs were for 4 cuts of its faces together."]}}